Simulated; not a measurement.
{"formula": "AlIrO4", "space_group": "Cmmm", "property": "Mössbauer parameters", "of": {"nucleus": "193Ir"}, "method": {"name": "r²SCAN", "program": "dft", "known_error": "These runs use the DFT code's usual PAW data, as the ground state did."}, "notes": ["The hyperfine field rests on the calculated magnetic order, leaves out its orbital and dipolar parts, which can be as large, and isn't given as a value. It has hardly been tested at this nucleus, and may be several times off.", "Spin–orbit coupling is left out, which can move the gradients at and beside Ir. In our tests it moved some heavy elements' by next to nothing, and Bi's in Bi₂Se₃ by over half.", "The gradients are those of the magnetic state, whose order, uneven filling of the orbitals or slight distortion can give a site a gradient or an asymmetry that the structure's symmetry forbids.", "The gradient at Ir depends on how its open d shell is filled, which spin–orbit coupling, left out here, can change. In our tests on four salts of Fe with nearly degenerate d orbitals, the splittings were mostly 1.6 to 3 times too large.", "The remaining notes are on the crystal's structure and ground state.", "Without a U, r²SCAN can turn an insulating oxide or halide with moments into a metal.", "The magnetic orders were compared without spin–orbit coupling, which is strong on Ir, and can change which is lowest.", "r²SCAN can give a metal moments that are too large, or that the real one lacks, and can choose the wrong order."], "caution": "The crystal's structure or ground state is in some doubt; see the notes after the results.", "structure": {"cell": {"a": 6.226, "b": 6.291, "c": 3.018}, "sites": [["Al", "2a", 0, 0, 0], ["Ir", "2c", 0.5, 0, 0.5], ["O", "4h", 0.1907, 0, 0.5], ["O", "4i", 0, 0.3019, 0]], "relaxed_in": "r²SCAN", "starting_structure": "a calculated one, made by putting other elements into a structure from the Materials Project or the Crystallography Open Database and relaxing it with the learned potential PET-OMat"}, "values": {"sites": {"Ir": {"isomer_shift_mm_per_s": 0.07, "quadrupole_splitting_mm_per_s": 2.87, "Vzz_1e21_V_per_m2": 17.0, "asymmetry": 0.77, "Vzz_axis": "along a (towards a neighbouring O)", "contact_hyperfine_field_T": null}}}, "ground_state": {"method": "r²SCAN", "program": "dft", "energy_above_hull_meV_per_atom": 41, "magnetic_order": "antiferromagnetic"}, "notes_on_the_results": {"notes": ["The parameters are for atoms at rest. Velocities are for the γ ray of 73 keV. The splitting has the sign of eQVzz, for the ground level's tabulated quadrupole moment Q of +751 mb (Stone, IAEA, INDC(NDS)-0833, 2021).", "At Ir the calculation gives a contact hyperfine field of size 51.8 T.", "By Löwdin's projections in the DFT code, Ir's d orbitals hold 6.75 electrons, and dxy + dx²−y² − (dxz + dyz)/2 − dz² is +0.41, with z along the axis of Vzz. These counts move charge from anions to cations, so they compare only between sites with like neighbours, and to about 0.03 electron. A positive imbalance makes Vzz more positive, but uneven p orbitals, which aren't counted, often outweigh it.", "The isomer shift is against Ir metal, from the density at the nucleus by a straight line that is fitted to the measured shifts of 7 sites. So few sites make the known error itself unsure, and five of them are complex ions, which we calculated in salts of our own choice.", "The remaining notes are on the crystal's structure and ground state.", "The crystal lies 41 meV per atom above another structure of this formula, one from Alexandria in space group I4_1md.", "By the formula's charges, its Ir has four 5d electrons, and in an octahedron spin–orbit coupling usually leaves such an ion with no moment (J = 0). So the real crystal may well have no moments on Ir, and no order of them. In our tests K₂OsBr₆ and Ba₂YIrO₆ kept their moments even with the coupling, though both are really non-magnetic (Warzanowski et al., doi:10.1103/PhysRevB.108.125120, 2023; and Hammerath et al., arXiv:1707.06027, 2017).", "We don't give the band gap with spin–orbit coupling, which is in doubt."]}, "run_times": {"this_property": ["r²SCAN single point with electric field gradients (12 atoms, 1,600 k-points, spin-polarised): 1.8 min on 4 vCPUs (Intel Xeon).", "r²SCAN single point with electric field gradients on a coarser k-mesh as a check (12 atoms, 720 k-points, spin-polarised): 54 s on 4 vCPUs (Intel Xeon).", "r²SCAN single point (12 atoms, 720 k-points, spin-polarised): 27 s on 16 vCPUs (AMD EPYC).", "Together these used 18 vCPU-minutes."]}}